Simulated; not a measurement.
{"formula": "YAlGe", "space_group": "Cmcm", "property": "surface energy and work function", "of": {"face": "(0 1 0)", "termination": "half a plane of Al, with Ge at 1.10 Å beneath it as cut"}, "method": {"name": "r²SCAN on a slab", "program": "dft", "known_error": "In our r²SCAN tests, work functions were 0.2 eV too low on average and up to 0.7 (37 faces of 16 crystals), and five elements' mean surface energies within 21% of measurement; compounds' are untested."}, "notes": ["The surface stress is rough: in our test on one face of a metal, it went from 0.8 to 1.9 N/m with the mesh and the thickness.", "The cut leaves half of one plane on each side, and a face that ends in a whole plane can have very different values.", "The cut breaks 17.2 Al–Ge (2.71 Å), 17.2 Y–Al (3.18 Å) and 8.6 Y–Ge (3.09 Å) bonds per nm², for the two new faces together.", "The slab is bare and stoichiometric. A learned potential (PET-OMat) chose its cut and starting positions, from which r²SCAN relaxed it. A reconstruction may have been missed, and no other thickness was tried."], "caution": "The crystal's structure or ground state is in some doubt; see the notes after the results.", "structure": {"cell": {"a": 4.032, "b": 10.476, "c": 5.758}, "sites": [["Y", "4c", 0, 0.3101, 0.25], ["Al", "4a", 0, 0, 0], ["Ge", "4c", 0, 0.6049, 0.25]], "relaxed_in": "r²SCAN", "starting_structure": "a measured one from the Crystallography Open Database", "slab": {"atoms": 36, "thickness_A": 15.7, "surface_cell": {"a": 5.76, "b": 8.06, "gamma": 90.0}}}, "values": {"surface_energy_J_per_m2": 1.33, "work_function_eV": 4.22, "tensile_surface_stress_averaged_over_directions_N_per_m": 0.3, "outer_atoms_move_out_from_slab_middle_A": {"Al": -0.4}}, "ground_state": {"method": "r²SCAN", "program": "dft", "energy_above_hull_meV_per_atom": 0, "magnetic_order": "none"}, "notes_on_the_results": {"notes": ["Another cut of this face gives 1.36 J/m².", "The remaining notes are on the crystal's structure and ground state.", "Learned potentials relaxed some other structures of this formula and put them higher, and DFT didn't calculate them, so one may still be lower."]}, "run_times": {"this_property": ["The learned potential PET-OMat, first guess at the structure, which DFT may not use (6 atoms): 10 s on 4 vCPUs (AMD EPYC).", "The learned potential PET-OMat, screening and relaxations of candidate slabs, 3 runs (at most 112 atoms): from 27 s (1 face) to 2.1 min (12 faces) on 16 vCPUs (AMD EPYC), summing to 3.0 min.", "r²SCAN relaxation in a fixed cell, 5 runs (cell with vacuum): from 16 s (18 atoms, 63 k-points, 4 steps) to 57 s (36 atoms, 36 k-points, 5 steps) on 16 vCPUs (AMD EPYC), summing to 3.0 min.", "r²SCAN single point, 10 runs: from 10 s (6 atoms, 2,352 k-points) to 53 s (36 atoms, 84 k-points, cell with vacuum) on 16 vCPUs (AMD EPYC), summing to 4.2 min.", "Together these used 2.7 vCPU-hours.", "These runs were for 5 cuts of its faces together."]}}